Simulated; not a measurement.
{"formula": "Na8ZrSi6O18", "space_group": "R-3m", "property": "refractive index and optical absorption", "method": {"name": "r²SCAN by independent particles, moved to HSE06's gap, without excitons, local fields, phonons or spin–orbit coupling", "program": "dft", "known_error": "In our tests on 54 crystals with direct gaps over 1.2 eV, it missed the refractive index measured below the gap by 3% on average, while Abbe numbers were about a quarter too high, and absorption near the edge was often only half the measured."}, "notes": ["The onsets share the error of HSE06's gap. In our tests on 19 crystals other than halides to which it gave over 6 eV, HSE06 missed the measured gap, mostly an edge of absorption, by 0.65 eV on average, and was usually too narrow.", "The remaining notes are on the crystal's structure and ground state.", "The gap in r²SCAN is typically 20 to 30% too narrow, by our tests."], "values": {"refractive_index_at_long_wavelengths": 1.59, "electronic_permittivity": 2.51, "refractive_index_at_589_nm": 1.6, "refractive_index_at_589_nm_by_polarisation": {"across c": 1.6, "along c": 1.61}, "birefringence_at_long_wavelengths": 0.009, "birefringence_at_589_nm": 0.009, "abbe_number": 61, "onset_of_direct_absorption_at_1_per_μm_eV": 6.74, "onset_above_band_gap_eV": 0.45, "onset_of_direct_absorption_at_10_per_μm_eV": 6.81, "direct_absorption_at_589_nm_per_μm": 0, "efficiency_of_an_ideal_solar_cell_0.5_μm_thick_by_direct_absorption_percent": 0.0}, "structure": {"cell": {"a": 10.298, "c": 13.2}, "sites": [["Na", "6c", 0, 0, 0.2452], ["Na", "9d", 0.5, 0, 0.5], ["Na", "9e", 0.5, 0, 0], ["Zr", "3a", 0, 0, 0], ["Si", "18h", 0.151, 0.849, 0.5686], ["O", "18g", 0.256, 0, 0.5], ["O", "18h", 0.0915, 0.9085, 0.0986], ["O", "18h", 0.112, 0.888, 0.6759]], "relaxed_in": "r²SCAN", "starting_structure": "a guess, made by putting other elements into another crystal's structure, and relaxing or resizing it with learned potentials"}, "ground_state": {"method": "r²SCAN", "program": "dft", "energy_above_hull_meV_per_atom": 0, "magnetic_order": "none"}, "notes_on_the_results": {"notes": ["Every transition is moved up by 1.08 eV, which makes the least direct gap 6.31 eV, as in HSE06. The band gap in HSE06 is 6.29 eV, and without phonons nothing is absorbed between the two.", "The transition across r²SCAN's least direct gap, at Γ, is weak: its Kane energy 2|p|²/m is 0.98 eV, as a mean over polarisations (1.5 across c and 0.00 along c). That is summed over the 2 transitions within about 0.03 eV of the lowest. The first transition at that point whose mean Kane energy is 1 eV or more lies 0.51 eV higher.", "Direct absorption that is under 1 per μm, but can still matter in a thick piece, begins at the least direct gap of 6.31 eV.", "Some polarisation reaches 1 per μm at 6.38 eV, and at 6.77 eV all of them do, a spread of 0.39 eV. By axis, it is first reached at 6.38 eV across c and 6.77 eV along c. In between, the strongest absorption falls back to 0.77 per μm, at 6.71 eV.", "Up to 13 eV, the mean ε₂, smoothed by 0.1 eV, has peaks of 2.3 at 8.0 eV, 2.9 at 11.0 eV and 2.5 at 12.6 eV."]}, "run_times": {"this_property": ["HSE06 single point with band energies (33 atoms, 3×3×3 k-mesh, bands at 3 k-points): 66 s on 16 vCPUs (Intel Xeon).", "r²SCAN single point with independent-particle optics (33 atoms, 54 k-points, 204 bands, k·p interpolation between the k-points): 2.4 min on 4 vCPUs (Intel Xeon).", "r²SCAN single point with independent-particle optics (33 atoms, 54 k-points, 1 k-point for the optics, 64 empty bands): 36 s on 4 vCPUs (Intel Xeon).", "Together these used 29 vCPU-minutes."]}}